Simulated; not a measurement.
{"formula": "BaCoP", "space_group": "P2_1/c", "property": "orbital make-up of the electronic states", "method": {"name": "r²SCAN, with Löwdin's projections of the states", "program": "our DFT code", "known_error": "In our tests on 61 crystals, our DFT code and VASP agreed within 0.05 eV on a centre and 1 point on a share nine times in ten, but another choice of orbitals often changes a share by 10 to 60% of itself, and typically moves a centre by 0.1 eV, or by 0.3 for an early metal's d and 0.7 for a metal's p."}, "notes": ["Our DFT code projects the states on free atoms' orbitals, made orthogonal by Löwdin's method, and our own script averages over energy, so counts and shares are approximate.", "A shell's centre is the mean energy of the middle 80% of its filled states, over all its element's atoms, and its marks are the means around their 10% and 90% points. Its count includes its share of the bonds, so a formally empty shell has one too.", "Energies are from the valence-band top, and states are counted down to −12 eV, or −17 for Ba 5p and P 3p. A shell may have gaps between its marks, so its centre is a mean and needn't be a level. Weight in a distant band can pull a mark far out, and the centre too.", "The shares of the highest filled and the lowest empty state are means over any states that are degenerate with them. Those within 0.3 eV can differ, since a flatter band nearby can outweigh that state.", "The rest of the states lies in shells that aren't named, such as most elements' outer s, or in no orbital, as between the atoms. Most metals' empty p shells aren't projected on, so their neighbours' counts and shares take in part of that weight.", "The empty d shell of Ba is projected on for the shares, and not for the counts.", "The d shell of Ba is wide enough to take in part of the neighbours' states, so its weight in the filled states can be too high.", "These states are calculated without spin–orbit coupling, which would split Ba 5p.", "The remaining notes are on the crystal's structure and ground state.", "r²SCAN puts the magnetic metals Cr, Fe and Co too low in energy beside many of their compounds, so one that has been made can seem unstable, most of all where that element is among its competing phases.", "r²SCAN's large moments can open a gap in a chalcogenide or pnictide of Fe, Co or Ni that is really a metal, as FeSe is, though a real gap may also be over twice as wide.", "r²SCAN can choose the wrong magnetic order, or give one to a crystal that really has none."], "structure": {"cell": {"a": 3.984, "b": 9.628, "c": 7.378, "beta": 92.33}, "sites": [["Ba", "4e", 0.2235, 0.1971, 0.0049], ["Co", "4e", 0.2391, 0.517, 0.8972], ["P", "4e", 0.2677, 0.5454, 0.1943]], "relaxed_in": "r²SCAN", "starting_structure": "a calculated one from the Alexandria database"}, "values": {"filled_shells": {"Ba 5p": {"electrons_per_atom": 6.0, "centre_eV": -14.07, "lower_mark_eV": -14.5, "upper_mark_eV": -13.4}, "Co 3d": {"electrons_per_atom": 8.0, "centre_eV": -1.97, "lower_mark_eV": -4.2, "upper_mark_eV": -0.6}, "P 3p": {"electrons_per_atom": 4.3, "centre_eV": -3.6, "lower_mark_eV": -5.3, "upper_mark_eV": -1.3}}, "shares_within_0.3_eV_of_the_valence_band_top_percent": {"Co 3d": 57, "Ba 5d": 21, "P 3p": 13, "the rest": 9}, "shares_within_0.3_eV_of_the_conduction_band_bottom_percent": {"Co 3d": 48, "Ba 5d": 30, "P 3p": 12, "the rest": 9}, "shares_of_the_highest_filled_state_percent": {"Co 3d": 62, "Ba 5d": 18, "P 3p": 13, "the rest": 7}, "shares_of_the_lowest_empty_state_percent": {"Ba 5d": 52, "Co 3d": 24, "P 3p": 14, "the rest": 10}}, "ground_state": {"method": "r²SCAN", "program": "our DFT code", "energy_above_hull_meV_per_atom": 123, "magnetic_order": "antiferromagnetic"}, "notes_on_the_results": {"notes": ["The highest energy at which Ba 5p holds most of the states is −13.60 eV, and the next band begins 1.55 eV above that.", "The remaining notes are on the crystal's structure and ground state.", "The crystal's relaxation began in space group Pnma with 12 atoms in the primitive cell, and didn't keep that symmetry.", "Another structure of this formula, one from OQMD in space group Cmce, lies 84 meV per atom below the crystal."]}, "run_times": {"this_property": ["Our DFT code, r²SCAN single point with density of states, 2 runs (24 atoms, 100 k-points, 336-point k-mesh for the density of states, spin-polarised): 3.3 to 4.6 min each on 16 vCPUs (Intel Xeon).", "Of these, the runs added for the analysis of the shells (methods run: r²SCAN) used 53 vCPU-minutes.", "Of these, the runs added for the analysis of the band edges (methods run: r²SCAN) used 73 vCPU-minutes.", "A calculation may also rest on runs that weren't added for it."]}}